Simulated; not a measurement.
{"material": "amorphous SiO₂/largely crystalline HfO₂ with an oxide layer of 75% Ge and 25% Ta", "family": "dipole layers between amorphous silica and largely crystalline hafnia", "design": {"dopant": "Ta", "codopant": "Ge", "share": 75}, "added_cations_1e14_per_cm2": {"Ge": 5.44, "Ta": 1.81}, "method": "Learned potentials made this structure. NEP89 quenched the two films, and PET-MAD relaxed them, and then, with every mass set to 25 u, melted the middle of the stack at 5000 K, held it at 3200 K for 4.5 ps, cooled it to 1400 K in 9 ps and then to 100 K, and relaxed it. r²SCAN at 500 eV (PAW, Γ point, dipole correction) then relaxed it for up to 12 steps, towards 0.12 eV/Å. Atoms tagged 0 stayed where the potentials put them, and those tagged 2 moved as one body. The undoped stacks' and crystalline oxides' values were calculated beforehand in the DFT code, with the same PAW files. A threshold shift is the vacuum step of a blank, which is the same stack with a layer of HfO₂, less this stack's.", "check_against_measurements": "This method missed its check: for six elements, differences between mean shifts were 0.32 V off, where 0.25 was allowed and predicting no change gives 0.44. That supports a large change's direction, and not its size. The other quantities are unchecked. No measured shift was compared for Ge.", "limits": "There is no silicon channel, gate metal or fixed charge, and the layer was put at the interface by hand. The potentials have no explicit long-range electrostatics. PET-MAD's energies favour large dipoles more than r²SCAN's do, so it probably exaggerates differences between layers. The slab's free faces can set its gap. The melt's height is fixed by an assumed volume for each oxide, which the added thickness mostly repeats.", "note": "This is one small glass. Its step scatters from glass to glass by 0.6 to 1.2 V, depending on the layer, so only the mean of many is a prediction. A state's shares are as the DFT code divides it among the atoms, and another division would give other shares.", "zero_of_the_shifts": "The blank only adds HfO₂ to HfO₂, which should shift nothing, yet its vacuum step lies 0.26 ± 0.05 V from that of the stack with no layer, for an unknown cause. So the zero of these shifts is unsure by about that much, and those from the blank were mostly more negative than the measured ones. This layer's mean shift is negative from the blank and positive from the stack with no layer, so the calculation doesn't show which way it moves a threshold.", "threshold_shift_of_all_cells_V": {"mean": -0.209, "standard_error": 0.072, "cells": 126, "mean_from_the_stack_with_no_layer": 0.06}, "r2SCAN": {"vacuum_step_hafnia_less_silica_eV": 0.484, "slab_gap_eV": 2.945, "highest_filled_state_shares": {"O": 0.96, "Si": 0.0, "Hf": 0.04, "Ta": 0.0, "Ge": 0.0}, "lowest_empty_state_shares": {"O": 0.39, "Si": 0.01, "Hf": 0.02, "Ta": 0.48, "Ge": 0.1}, "threshold_shift_V": -2.313, "largest_force_left_eV_per_angstrom": 0.02, "dopants": {"Ge": {"effective_coordination_number": 4.1, "oxygen_bond_angstrom": 1.759, "share_of_its_oxygens_on_Si": 0.29, "share_of_its_oxygens_on_Hf": 0.48}, "Ta": {"effective_coordination_number": 4.4, "oxygen_bond_angstrom": 1.888, "share_of_its_oxygens_on_Si": 0.33, "share_of_its_oxygens_on_Hf": 0.44}}, "Si_O_Si_bridges": 41, "oxygens_on_one_Si": 14, "O_O_bonds": 0}, "structure_from_the_learned_potentials": {"cell_angstrom": [10.5, 10.5, 29.0], "elements": "O O Si O O Si O O O O Si Si O Si O O Si Si Si O Si O O O Si Si O O O O Si Si O O O O Si O O O O O Si O Si Si O Si O O O O Si O O O O O O O O Si O Si Si Si O O Si O O O O O Hf O O O O O O Hf Hf Hf Hf O Hf Hf O O O O O O O Hf O Hf O O O O O O Hf O Hf Hf O O Hf O Hf O O O O O Hf Hf Hf O O Hf O O O Hf O O O Hf Hf O O Hf O O O O Hf Hf O O Ta O O O O O Ge O O Ge O Ge Ge O O O O O Ge O O O O Ta Ge", "tags": "1001110011011110011100101001010001101000000101000011000101100111111101012112212121111221111122222121122112221122212211111111222211122122121122221111111111111111111111111", "positions_angstrom": [[8.513, 3.536, 9.448], [4.109, 6.675, 7.284], [1.584, 4.051, 7.808], [8.207, 9.748, 12.474], [6.817, 4.631, 10.897], [1.07, 4.467, 10.935], [2.352, 7.379, 5.531], [8.678, 5.124, 7.425], [3.175, 2.174, 9.865], [5.605, 2.611, 9.122], [1.629, 8.667, 6.252], [10.461, 7.074, 12.269], [9.34, 1.244, 14.276], [1.613, 8.861, 9.396], [5.554, 10.445, 13.228], [1.655, 8.47, 7.878], [7.398, 9.168, 8.341], [2.52, 8.302, 11.974], [5.998, 10.112, 14.785], [2.222, 3.802, 11.867], [3.836, 0.393, 6.109], [2.869, 3.189, 7.34], [0.928, 8.4, 12.315], [0.127, 3.354, 7.643], [3.883, 6.392, 14.012], [7.943, 5.652, 6.061], [7.91, 9.407, 5.241], [0.024, 9.017, 9.858], [6.96, 10.434, 7.42], [2.573, 7.986, 10.355], [5.672, 6.67, 7.704], [6.789, 10.482, 5.8], [5.194, 10.15, 5.559], [1.958, 10.461, 9.668], [3.306, 9.697, 12.25], [5.534, 3.272, 6.466], [7.932, 8.645, 11.33], [0.074, 8.82, 5.764], [6.182, 8.06, 8.4], [6.534, 6.389, 6.373], [7.602, 4.289, 5.188], [2.514, 9.981, 5.858], [3.943, 3.288, 6.11], [4.92, 0.329, 10.406], [9.007, 8.393, 5.966], [4.474, 0.323, 12.03], [3.984, 0.674, 7.715], [2.973, 6.073, 6.278], [8.116, 2.613, 7.091], [3.692, 1.853, 5.356], [10.313, 3.505, 11.254], [1.595, 4.418, 9.404], [9.042, 3.619, 7.939], [3.614, 4.779, 5.456], [7.008, 1.477, 5.155], [3.042, 7.014, 12.773], [8.846, 6.849, 5.414], [0.646, 5.965, 11.307], [8.248, 1.952, 11.676], [8.65, 8.45, 7.565], [5.913, 5.393, 8.672], [4.426, 1.372, 9.181], [9.841, 1.412, 9.59], [9.21, 2.598, 10.544], [3.467, 3.018, 11.23], [5.709, 4.15, 9.724], [8.989, 7.408, 11.571], [4.42, 4.242, 10.711], [7.038, 2.917, 5.925], [7.805, 9.404, 9.896], [1.665, 5.462, 7.03], [4.041, 1.896, 12.28], [0.378, 5.99, 23.838], [4.36, 7.56, 14.961], [1.477, 1.963, 17.484], [8.018, 7.731, 21.83], [5.298, 0.736, 22.025], [0.875, 7.974, 19.631], [8.062, 2.48, 23.784], [1.445, 0.707, 19.271], [0.372, 2.49, 23.843], [5.526, 1.432, 17.018], [2.927, 7.639, 19.636], [0.118, 7.313, 15.573], [0.036, 6.246, 18.624], [0.371, 9.493, 23.845], [6.77, 4.231, 23.411], [3.448, 8.631, 16.407], [9.21, 5.87, 20.174], [0.682, 5.911, 16.778], [1.786, 5.822, 19.411], [1.54, 3.345, 18.816], [8.018, 4.229, 21.826], [8.062, 9.476, 23.79], [5.297, 4.236, 22.021], [1.52, 7.741, 23.416], [0.047, 0.738, 22.027], [3.448, 0.645, 19.613], [2.768, 7.747, 21.829], [3.524, 1.358, 17.701], [5.906, 5.527, 16.093], [8.018, 0.728, 21.831], [5.297, 7.739, 22.023], [4.112, 6.023, 20.208], [3.091, 4.288, 19.616], [0.045, 7.741, 22.029], [4.182, 2.486, 22.31], [6.768, 7.731, 23.414], [0.206, 0.583, 12.02], [9.874, 2.176, 16.867], [1.518, 0.741, 23.419], [8.067, 5.975, 23.784], [9.433, 2.485, 22.313], [2.507, 9.146, 18.138], [5.621, 2.484, 23.838], [2.813, 9.492, 23.789], [3.961, 4.643, 17.69], [8.689, 2.498, 20.072], [7.808, 0.781, 19.555], [0.323, 9.587, 18.701], [7.816, 8.311, 16.831], [6.606, 7.395, 17.974], [1.778, 8.344, 15.48], [7.92, 4.402, 19.773], [2.769, 4.239, 21.825], [2.818, 5.991, 23.78], [2.816, 2.494, 23.787], [9.435, 5.985, 22.312], [8.121, 3.816, 15.443], [4.701, 10.247, 15.85], [4.006, 9.344, 20.242], [9.431, 9.488, 22.316], [6.767, 0.731, 23.416], [3.216, 5.168, 14.809], [5.625, 5.984, 23.835], [4.185, 5.988, 22.307], [6.938, 0.771, 15.514], [0.047, 4.236, 22.027], [9.062, 4.611, 18.066], [9.8, 7.998, 17.64], [1.523, 4.238, 23.414], [4.181, 9.488, 22.314], [5.62, 9.484, 23.842], [2.768, 0.745, 21.832], [6.623, 5.98, 12.168], [6.249, 4.948, 18.957], [10.33, 6.555, 13.765], [4.052, 7.208, 17.8], [9.378, 9.141, 15.346], [0.508, 0.092, 16.806], [0.342, 0.208, 10.326], [8.317, 10.304, 17.591], [9.276, 9.931, 19.986], [9.075, 0.748, 12.662], [4.959, 2.906, 15.848], [8.579, 3.307, 17.028], [3.592, 3.975, 16.042], [5.107, 5.691, 13.116], [6.741, 8.739, 15.156], [5.858, 0.618, 18.949], [7.718, 5.622, 13.579], [2.155, 3.022, 15.995], [7.458, 5.415, 15.325], [4.008, 2.508, 20.203], [7.288, 2.413, 17.84], [6.542, 7.788, 11.588], [8.517, 6.627, 15.939], [9.302, 0.374, 15.972], [5.423, 6.014, 17.804]]}, "structure_after_r2SCAN": {"cell_angstrom": [10.5, 10.5, 29.0], "elements": "O O Si O O Si O O O O Si Si O Si O O Si Si Si O Si O O O Si Si O O O O Si Si O O O O Si O O O O O Si O Si Si O Si O O O O Si O O O O O O O O Si O Si Si Si O O Si O O O O O Hf O O O O O O Hf Hf Hf Hf O Hf Hf O O O O O O O Hf O Hf O O O O O O Hf O Hf Hf O O Hf O Hf O O O O O Hf Hf Hf O O Hf O O O Hf O O O Hf Hf O O Hf O O O O Hf Hf O O Ta O O O O O Ge O O Ge O Ge Ge O O O O O Ge O O O O Ta Ge", "tags": "1001110011011110011100101001010001101000000101000011000101100111111101012112212121111221111122222121122112221122212211111111222211122122121122221111111111111111111111111", "positions_angstrom": [[8.456, 3.588, 9.426], [4.109, 6.675, 7.284], [1.584, 4.051, 7.808], [8.229, 9.805, 12.441], [6.779, 4.648, 10.929], [1.038, 4.528, 10.921], [2.352, 7.379, 5.531], [8.678, 5.124, 7.425], [3.15, 2.216, 9.844], [5.587, 2.631, 9.134], [1.629, 8.667, 6.252], [10.433, 7.136, 12.245], [9.3, 1.392, 14.211], [1.588, 8.944, 9.372], [5.523, 10.512, 13.183], [1.655, 8.47, 7.878], [7.398, 9.168, 8.341], [2.456, 8.417, 11.962], [5.933, 10.228, 14.762], [2.178, 3.842, 11.844], [3.836, 0.393, 6.109], [2.869, 3.189, 7.34], [0.859, 8.488, 12.265], [0.127, 3.354, 7.643], [3.834, 6.553, 13.986], [7.943, 5.652, 6.061], [7.91, 9.407, 5.241], [-0.003, 9.1, 9.81], [6.96, 10.434, 7.42], [2.555, 8.105, 10.346], [5.672, 6.67, 7.704], [6.789, 10.482, 5.8], [5.194, 10.15, 5.559], [1.912, 10.553, 9.58], [3.222, 9.82, 12.245], [5.534, 3.272, 6.466], [7.925, 8.703, 11.311], [0.074, 8.82, 5.764], [6.182, 8.06, 8.4], [6.534, 6.389, 6.373], [7.602, 4.289, 5.188], [2.514, 9.981, 5.858], [3.943, 3.288, 6.11], [4.879, 0.357, 10.397], [9.007, 8.393, 5.966], [4.434, 0.393, 12.018], [3.984, 0.674, 7.715], [2.973, 6.073, 6.278], [8.116, 2.613, 7.091], [3.692, 1.853, 5.356], [10.258, 3.592, 11.219], [1.578, 4.45, 9.392], [9.042, 3.619, 7.939], [3.614, 4.779, 5.456], [7.008, 1.477, 5.155], [2.967, 7.126, 12.743], [8.846, 6.849, 5.414], [0.635, 6.035, 11.277], [8.207, 1.995, 11.636], [8.65, 8.45, 7.565], [5.913, 5.393, 8.672], [4.401, 1.4, 9.185], [9.804, 1.498, 9.55], [9.164, 2.664, 10.527], [3.43, 3.074, 11.206], [5.702, 4.171, 9.747], [8.966, 7.451, 11.524], [4.375, 4.296, 10.676], [7.038, 2.917, 5.925], [7.806, 9.46, 9.873], [1.665, 5.462, 7.03], [4.022, 1.968, 12.253], [0.185, 6.151, 23.773], [4.272, 7.761, 14.899], [1.371, 2.119, 17.371], [7.825, 7.892, 21.764], [5.105, 0.897, 21.959], [0.736, 8.163, 19.571], [7.87, 2.64, 23.718], [1.313, 0.897, 19.17], [0.18, 2.651, 23.778], [5.421, 1.576, 16.961], [2.776, 7.812, 19.587], [0.026, 7.451, 15.548], [-0.096, 6.41, 18.604], [0.178, 9.654, 23.779], [6.578, 4.391, 23.346], [3.317, 8.805, 16.356], [9.04, 6.035, 20.106], [0.621, 6.092, 16.773], [1.599, 5.984, 19.481], [1.416, 3.536, 18.659], [7.826, 4.389, 21.76], [7.87, 9.637, 23.724], [5.105, 4.396, 21.956], [1.327, 7.902, 23.35], [-0.145, 0.899, 21.962], [3.316, 0.813, 19.537], [2.575, 7.908, 21.763], [3.419, 1.506, 17.612], [5.776, 5.734, 16.037], [7.825, 0.888, 21.766], [5.105, 7.9, 21.958], [3.971, 6.189, 20.111], [2.917, 4.456, 19.563], [-0.147, 7.901, 21.963], [3.99, 2.647, 22.245], [6.576, 7.892, 23.348], [0.194, 0.678, 11.964], [9.773, 2.335, 16.763], [1.325, 0.901, 23.353], [7.875, 6.136, 23.719], [9.241, 2.646, 22.247], [2.358, 9.317, 18.059], [5.429, 2.645, 23.773], [2.621, 9.653, 23.723], [3.814, 4.826, 17.628], [8.558, 2.649, 20.022], [7.662, 0.935, 19.533], [0.194, 9.769, 18.638], [7.713, 8.451, 16.83], [6.469, 7.556, 17.946], [1.674, 8.494, 15.392], [7.786, 4.554, 19.713], [2.576, 4.4, 21.76], [2.626, 6.152, 23.714], [2.623, 2.655, 23.721], [9.243, 6.146, 22.246], [7.957, 3.954, 15.416], [4.62, 10.396, 15.79], [3.83, 9.505, 20.175], [9.239, 9.648, 22.25], [6.574, 0.892, 23.35], [3.17, 5.32, 14.752], [5.432, 6.145, 23.77], [3.993, 6.148, 22.241], [6.87, 0.907, 15.448], [-0.145, 4.396, 21.962], [8.954, 4.749, 18.011], [9.698, 8.152, 17.577], [1.33, 4.399, 23.348], [3.988, 9.649, 22.248], [5.428, 9.645, 23.776], [2.576, 0.906, 21.766], [6.593, 6.074, 12.144], [6.126, 5.075, 18.858], [10.282, 6.639, 13.739], [3.908, 7.384, 17.732], [9.284, 9.285, 15.278], [0.4, 0.244, 16.727], [0.309, 0.293, 10.273], [8.208, 10.436, 17.532], [9.132, 10.092, 19.925], [9.067, 0.82, 12.631], [4.888, 3.077, 15.816], [8.468, 3.44, 16.986], [3.504, 4.125, 15.995], [5.054, 5.878, 13.061], [6.666, 8.859, 15.14], [5.713, 0.767, 18.886], [7.649, 5.78, 13.582], [2.08, 3.16, 15.876], [7.342, 5.57, 15.327], [3.828, 2.677, 20.132], [7.192, 2.528, 17.794], [6.524, 7.878, 11.545], [8.425, 6.768, 15.928], [9.188, 0.509, 15.913], [5.273, 6.184, 17.772]]}, "run_times": ["melt and quench of 2 cells with the learned potential PET-MAD, 64 runs (169 atoms): 2,138 to 6,758 s each on 4 vCPUs (AMD EPYC, Intel Xeon).", "r²SCAN relaxation, 127 runs (169 atoms): 109 to 902 s each on 16 vCPUs (AMD EPYC, Intel Xeon).", "HSE06 single point, 4 runs (169 atoms): 449 to 876 s each on 16 vCPUs (AMD EPYC, Intel Xeon)."]}